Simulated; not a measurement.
{"formula": "YGaSi", "space_group": "Imma", "property": "shifts of the vibrations at Γ with pressure", "method": {"name": "harmonic modes at Γ, from force constants by perturbation theory in r²SCAN, in cells with 2% less and more volume, with the shape and atoms relaxed", "program": "The DFT code, with our own scripts for the modes and their slopes", "known_error": "In our only test on a metal, Sb, the slope was nearly twice the measured one, while in 14 insulators without moments, half of 62 measured slopes, all under 10 cm⁻¹ per GPa, were met within 0.4."}, "notes": ["A Grüneisen parameter is −d ln ν/d ln V, and a slope is that times the frequency over the bulk modulus, both at zero pressure and 0 K.", "Under 50 cm⁻¹ neither a Grüneisen parameter nor a slope counts as a value, since a small error in the forces can change them much.", "In our tests, two codes' Grüneisen parameters differed by up to 0.15 for lines above 170 cm⁻¹, and mostly by up to 0.4 for those from 90 to 150, and none under 90 was compared. For a line near 90 cm⁻¹ that pressure softens fast, they were −5.9 and −4.4.", "In our tests on 20 non-magnetic metals in r²SCAN, 1.5 times the k-points along each axis changed the highest line's Grüneisen parameter by 3% or less in 18, and by 10 and 14% in the other two.", "The k-points can move a metal's low modes far: in our tests a denser mesh raised one by half in one metal, and made a large imaginary one real in another."], "caution": "Some of these results are doubtful; see the notes after them.", "values": {"highest_mode_slope_cm-1_per_GPa": 9.6, "highest_mode_gruneisen_parameter": 1.96, "least_gruneisen_parameter_of_modes_from_50_cm-1": 1.21, "modes": [{"frequency_cm-1": 36, "symmetry": "B2g", "allowed_in": "Raman", "gruneisen_parameter": null, "slope_cm-1_per_GPa": null, "kinetic_energy_and_motion": "Ga 98%"}, {"frequency_cm-1": 113, "symmetry": "B2u", "allowed_in": "infrared", "gruneisen_parameter": 1.6, "slope_cm-1_per_GPa": 2.1, "kinetic_energy_and_motion": "Ga 62%, Y 22%, Si 16%"}, {"frequency_cm-1": 118, "symmetry": "B3g", "allowed_in": "Raman", "gruneisen_parameter": 1.6, "slope_cm-1_per_GPa": 2.2, "kinetic_energy_and_motion": "Si 73%, Y 27%"}, {"frequency_cm-1": 118, "symmetry": "B3u", "allowed_in": "infrared", "gruneisen_parameter": 2.0, "slope_cm-1_per_GPa": 2.7, "kinetic_energy_and_motion": "Ga 51%, Si 41%"}, {"frequency_cm-1": 136, "symmetry": "B2g", "allowed_in": "Raman", "gruneisen_parameter": 2.3, "slope_cm-1_per_GPa": 3.6, "kinetic_energy_and_motion": "Y 97%"}, {"frequency_cm-1": 137, "symmetry": "Ag", "allowed_in": "Raman", "gruneisen_parameter": 1.7, "slope_cm-1_per_GPa": 2.6, "kinetic_energy_and_motion": "Y 97%"}, {"frequency_cm-1": 151, "symmetry": "B3g", "allowed_in": "Raman", "gruneisen_parameter": 2.2, "slope_cm-1_per_GPa": 3.9, "kinetic_energy_and_motion": "Y 72%, Si 27%"}, {"frequency_cm-1": 171, "symmetry": "B1u", "allowed_in": "infrared", "gruneisen_parameter": 1.7, "slope_cm-1_per_GPa": 3.3, "kinetic_energy_and_motion": "Y 52%, Ga 42%"}, {"frequency_cm-1": 178, "symmetry": "B3u", "allowed_in": "infrared", "gruneisen_parameter": 2.53, "slope_cm-1_per_GPa": 5.1, "kinetic_energy_and_motion": "Y 45%, Si 44%"}, {"frequency_cm-1": 231, "symmetry": "Ag", "allowed_in": "Raman", "gruneisen_parameter": 1.24, "slope_cm-1_per_GPa": 3.3, "kinetic_energy_and_motion": "Ga 89%"}, {"frequency_cm-1": 243, "symmetry": "B2u", "allowed_in": "infrared", "gruneisen_parameter": 1.5, "slope_cm-1_per_GPa": 4.2, "kinetic_energy_and_motion": "Si 68%, Y 31%"}, {"frequency_cm-1": 297, "symmetry": "B3g", "allowed_in": "Raman", "gruneisen_parameter": 1.4, "slope_cm-1_per_GPa": 4.8, "kinetic_energy_and_motion": "Ga 99%"}, {"frequency_cm-1": 361, "symmetry": "B1u", "allowed_in": "infrared", "gruneisen_parameter": 1.21, "slope_cm-1_per_GPa": 5.0, "kinetic_energy_and_motion": "Si 78%, Ga 21%; stretches Ga–Si"}, {"frequency_cm-1": 426, "symmetry": "Ag", "allowed_in": "Raman", "gruneisen_parameter": 1.45, "slope_cm-1_per_GPa": 7.1, "kinetic_energy_and_motion": "Si 91%; stretches Ga–Si"}, {"frequency_cm-1": 429, "symmetry": "B2g", "allowed_in": "Raman", "gruneisen_parameter": 1.96, "slope_cm-1_per_GPa": 9.6, "kinetic_energy_and_motion": "Si 100%; stretches Si–Si"}], "bulk_modulus_GPa": 87, "percent_change_of_axes_for_1_percent_of_volume": {"a": 0.47, "b": 0.33, "c": 0.2}}, "structure": {"cell": {"a": 4.116, "b": 4.138, "c": 13.954}, "sites": [["Y", "4e", 0, 0.25, 0.1315], ["Ga", "4e", 0, 0.25, 0.5416], ["Si", "4e", 0, 0.25, 0.7096]], "relaxed_in": "r²SCAN", "starting_structure": "a calculated one from the Alexandria database"}, "ground_state": {"method": "r²SCAN", "program": "dft", "energy_above_hull_meV_per_atom": 0, "magnetic_order": "none"}, "notes_on_the_results": {"notes": ["If it's really a metal, free electrons largely hide the infrared lines.", "A separate calculation of its harmonic spectrum, by frozen waves, found no imaginary mode at its own wavevectors.", "The remaining notes are on the crystal's structure and ground state.", "The crystal's relaxation began in space group C2/m with 6 atoms in the primitive cell, and ended within 0.03 Å of the higher symmetry of space group Imma."]}, "run_times": {"this_property": ["r²SCAN relaxation in a fixed cell, 7 runs (6 atoms, 720 k-points): from 9 s (1 step) to 92 s (6 steps) on 16 vCPUs (Intel Xeon), summing to 3.6 min.", "r²SCAN DFPT Γ-point phonons with their ground state, 3 runs (6 atoms, 720 k-points): 5.8 to 9.1 min each on 16 vCPUs (Intel Xeon), summing to 21 min.", "Together these used 6.5 vCPU-hours."]}}